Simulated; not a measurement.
{"formula": "CoP3", "space_group": "Im-3", "property": "relaxed structure and ground state", "method": {"name": "PBEsol", "program": "dft", "in_general": "The crystal is relaxed with density functional theory in a plane-wave PAW code, using PBEsol, a GGA functional, with spin. DFT starts from a learned potential's guess (PET-MAD or PET-OMat) where that lies near the starting structure, and from the starting structure too where the guess goes far. A few collinear magnetic orders are tried wherever a moment survives, and the relaxation keeps the starting symmetry unless such an order lowers it. All this is at 0 K, for perfectly ordered crystals, without zero-point energy, spin–orbit coupling, a Hubbard U or long-range dispersion forces."}, "structure": {"cell": {"a": 7.64}, "sites": [["Co", "8c", 0.25, 0.25, 0.25], ["P", "24g", 0, 0.1471, 0.3472]], "relaxed_in": "PBEsol", "starting_structure": "a measured one from the Crystallography Open Database", "before_relaxation": {"space_group": "Im-3", "cell": {"a": 7.711}, "sites": [["Co", "8c", 0.25, 0.25, 0.25], ["P", "24g", 0, 0.1451, 0.349]]}}, "values": {"volume_Å3_per_atom": 13.93, "density_g_per_cm3": 4.52, "formation_energy_eV_per_atom": -0.626, "band_gap_eV": 0.0, "magnetic_order": "none"}, "measured": ["Measured at an unlisted temperature: a = 7.711 Å (Jeitschko et al., Zeitschrift für anorganische und allgemeine Chemie 626, 1112, 2000; COD 1526482). The relaxed volume is 2.7% smaller. In the measured cell, the relaxed fractional coordinates put every atom within 0.03 Å of its measured place."], "notes_on_the_results": {"notes": ["Relaxed CoP₃: space group Im-3, 16 atoms in the primitive cell, 13.93 Å³ per atom, 4.52 g/cm³", "Neighbours: Co has 6 P at 2.19 Å [CoP₆ octahedron, angles 84 to 96°]. P has 2 Co at 2.19 Å and 2 P at 2.25 and 2.33 Å. The shortest Co–Co distance is 3.82 Å.", "Formation energy: −0.626 eV per atom, from ferromagnetic hcp Co (space group P6_3/mmc) and black P (space group Cmce; measured enthalpies start from red P or else from white P, which lies higher).", "Magnetism: no moments. No lower state came from starting with parallel spins.", "Band gap (PBEsol): none, as the valence and conduction bands overlap, by at least 0.14 eV. The density of states at the Fermi level, averaged over about 0.1 eV, is 0.03 per eV per atom."]}, "run_times": {"this_calculation": ["PBEsol single point, 5 runs (16 atoms): from 3 s (6×6×6 k-mesh, light settings) to 12 s (6×6×6 k-mesh, spin-polarised, light settings) on 4 vCPUs (AMD EPYC), summing to 33 s.", "PBEsol relaxation (16 atoms, 6×6×6 k-mesh, 5 steps): 16 s on 4 vCPUs (AMD EPYC).", "PBEsol single point with band energies, 2 runs (16 atoms, 6×6×6 k-mesh): 4 s (bands at 12 k-points) and 9 s (bands at 57 k-points) on 4 vCPUs (AMD EPYC).", "PBEsol single point with band energies (16 atoms, 6×6×6 k-mesh, bands at 214 k-points): 7 s on 16 vCPUs (AMD EPYC).", "Together these used 6.0 vCPU-minutes."]}}